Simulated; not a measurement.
{"formula": "Sr2InTaO6", "space_group": "C2/m", "property": "Seebeck coefficient against doping and temperature", "of": {"carriers": "holes"}, "method": {"name": "Boltzmann equation at a constant relaxation time, on HSE06's bands with spin–orbit coupling, as our own script fitted them to its levels and r²SCAN's", "program": "The DFT code and BoltzTraP2 26.3.1"}, "notes": ["BoltzTraP2 interpolated the bands from 337 k-points that symmetry leaves distinct, and misses further points near the edges by about 1 meV.", "Each mass is that of one parabolic band with as many holes and the same conductivity or Seebeck coefficient.", "The values without an axis are for grains of all orientations side by side. In so low a symmetry the axes are the conductivity's principal ones, which are found anew at each doping and temperature.", "While one sign of carrier conducts, the coefficient depends on how the relaxation time changes with energy, and not on its length. The second set of values has scattering in proportion to the density of states, which in doped crystals missed measurements by more, nearly always falling short, and sometimes had the wrong sign.", "Doping only moves the Fermi level in the static crystal's bands, which is crude at 10²¹ per cm³. Phonon drag and polarons are left out, and whether the crystal can be so doped or so heated isn't calculated.", "The remaining notes are on the crystal's structure and ground state.", "In a wide-gap oxide of Ti, V, Nb, Ta, Mo or W, the gap in r²SCAN is typically 0 to 15% below the measured edge of absorption, by our tests."], "caution": "Some of these results are doubtful; see the notes after them.", "structure": {"cell": {"a": 9.923, "b": 5.746, "c": 5.785, "beta": 125.39}, "sites": [["Sr", "4i", 0.2495, 0, 0.7412], ["In", "2a", 0, 0, 0], ["Ta", "2d", 0, 0.5, 0.5], ["O", "4i", 0.261, 0, 0.1848], ["O", "8j", 0.0415, 0.2585, 0.3029]], "relaxed_in": "r²SCAN", "starting_structure": "a calculated one from the Materials Project"}, "values": {"net_doping_per_cm3": [1e+18, 1e+19, 1e+20, 1e+21], "seebeck_coefficient_microvolt_per_K": {"300 K": [735, 538, 343, 166], "600 K": [826, 628, 430, 236], "900 K": [875, 677, 479, 282]}, "seebeck_coefficient_with_scattering_by_density_of_states_microvolt_per_K": {"300 K": [602, 405, 217, 80], "600 K": [743, 545, 348, 165], "900 K": [814, 616, 418, 227]}, "seebeck_coefficient_by_axis_microvolt_per_K": {"best conducting": {"300 K": [723, 525, 330, 166], "600 K": [819, 620, 422, 226], "900 K": [875, 677, 479, 284]}, "second": {"300 K": [745, 547, 351, 153], "600 K": [819, 621, 423, 231], "900 K": [862, 664, 466, 268]}, "third": {"300 K": [744, 546, 355, 192], "600 K": [851, 653, 455, 261], "900 K": [894, 696, 498, 301]}}, "conductivity_over_relaxation_time_1e18_per_ohm_m_s": {"300 K": [0.013, 0.13, 1.3, 11], "600 K": [0.0081, 0.081, 0.8, 7.5], "900 K": [0.006, 0.06, 0.6, 5.7]}, "conductivity_over_relaxation_time_by_axis_1e18_per_ohm_m_s": {"best conducting": {"300 K": [0.016, 0.16, 1.6, 14], "600 K": [0.0095, 0.095, 0.94, 8.7], "900 K": [0.0067, 0.067, 0.67, 6.4]}, "second": {"300 K": [0.015, 0.15, 1.5, 13], "600 K": [0.0092, 0.092, 0.92, 8.4], "900 K": [0.0067, 0.067, 0.66, 6.3]}, "third": {"300 K": [0.0076, 0.076, 0.73, 6.5], "600 K": [0.0056, 0.056, 0.55, 5.3], "900 K": [0.0046, 0.046, 0.46, 4.4]}}, "fermi_level_below_the_valence_band_top_eV": {"300 K": [-0.14, -0.08, -0.02, 0.05], "600 K": [-0.37, -0.25, -0.13, -0.01], "900 K": [-0.62, -0.44, -0.26, -0.08]}, "conductivity_mass_in_electron_masses": {"300 K": [2.2, 2.2, 2.2, 2.6], "600 K": [3.5, 3.5, 3.5, 3.8], "900 K": [4.7, 4.7, 4.7, 5.0]}, "seebeck_mass_in_electron_masses": {"300 K": [6.5, 6.5, 6.7, 7.1], "600 K": [6.6, 6.6, 6.6, 6.5], "900 K": [6.4, 6.4, 6.4, 6.4]}, "highest_power_factor_over_relaxation_time_1e10_W_per_m_K2_s": {"300 K": 30, "600 K": 42, "900 K": 45}, "doping_at_that_power_factor_per_cm3": {"300 K": 1e+21, "600 K": 1e+21, "900 K": 1e+21}, "seebeck_coefficient_at_that_power_factor_microvolt_per_K": {"300 K": 166, "600 K": 236, "900 K": 282}, "gap_of_these_bands_eV": 5.71}, "ground_state": {"method": "r²SCAN", "program": "dft", "energy_above_hull_meV_per_atom": 0, "magnetic_order": "none"}, "notes_on_the_results": {"notes": ["The bands are r²SCAN's, corrected by a fit to HSE06's own levels at 58 k-points. Near the edges the fit misses a point that is left out of it by about 6 meV, on average.", "The bands have a gap of 5.71 eV, against a gap of 4.66 eV in r²SCAN with spin–orbit coupling.", "Within 0.3 eV of their top, the valence bands have maxima at the zone-boundary point k = (0, 0, 0.5) (one valley), at the zone-boundary point k = (1, 0, −0.5) (one valley), at the zone-boundary point k = (1, 0, 0) (one valley, 0.02 eV lower), at a point near k = (0.24, 0.22, −0.33) (4 valleys, 0.04 eV lower) and further off at other points. Here k is in the reciprocal axes of the conventional cell. Valleys with a barrier of under 15 meV between them count as one.", "The highest power factor is sought among the dopings of 10¹⁷ to 10²¹ per cm³ that give the coefficient the carriers' own sign, and leave the Fermi level within 0.5 eV of the gap. At 300, 600 and 900 K it is still rising at one of those limits."], "on_the_method": {"known_error": "In our only tests with gaps over 1 eV in r²SCAN, on three oxides and TiCoSb, whose gaps reach 2.2 eV, it fell short of all 14 measured coefficients, typically by a third."}}, "run_times": {"this_property": ["r²SCAN+SOC single point with band energies, 6 runs (10 atoms, 4×4×4 k-mesh): from 10 s (bands at 18 k-points) to 21 s (bands at 115 k-points) on 16 vCPUs (AMD EPYC), summing to 86 s.", "Gaussian-process model of a hybrid's correction to the bands, 3 runs: 2 to 3 s each on 4 vCPUs (AMD EPYC), summing to 8 s.", "HSE06+SOC single point with band energies, 2 runs (10 atoms, 3×3×3 k-mesh, light settings): 60 s (bands at 20 k-points) and 84 s (bands at 28 k-points) on 16 vCPUs (AMD EPYC).", "BoltzTraP2, band interpolation and Boltzmann transport (10 atoms, 13 bands, 337 irreducible k-points): 9 s on 4 vCPUs (AMD EPYC).", "BoltzTraP2, band interpolation and search for valleys (10 atoms, 13 bands, 337 irreducible k-points): 5 s on 4 vCPUs (AMD EPYC).", "Together these used 63 vCPU-minutes."]}}